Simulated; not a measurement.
{"formula": "Rb2NaCrF6", "space_group": "Fm-3m", "property": "band gap", "method": {"name": "HSE06, without phonons or spin–orbit coupling", "program": "dft", "known_error": "In our tests on 44 magnetic insulators of 3d metals, HSE06 missed the measured gap, mostly an edge of absorption, by 0.7 eV on average, and was usually too wide."}, "notes": ["Excitations within a partly filled d shell can absorb light far below this gap.", "The remaining notes are on the crystal's structure and ground state.", "r²SCAN+U can choose the wrong magnetic order, or give one to a crystal that really has none."], "caution": "The crystal's structure or ground state is in some doubt; see the notes after the results.", "structure": {"cell": {"a": 8.398}, "sites": [["Rb", "8c", 0.25, 0.25, 0.25], ["Na", "4a", 0, 0, 0], ["Cr", "4b", 0.5, 0.5, 0.5], ["F", "24e", 0.2712, 0, 0]], "relaxed_in": "r²SCAN+U (U = 1 eV on Cr)", "starting_structure": "a measured one from the Crystallography Open Database"}, "values": {"band_gap_eV": 5.84, "gap_type": "direct", "valence_top_at": "X", "conduction_bottom_at": "X", "least_direct_gap_eV": 5.84, "sizes_of_the_largest_moments_within_atomic_spheres_μB": {"Cr": 2.44}}, "ground_state": {"method": "r²SCAN+U", "program": "dft", "energy_above_hull_meV_per_atom": 0, "band_gap_eV": 4.1, "magnetic_order": "ferromagnetic", "kind_of_order_is_decided_in_this_method": false}, "notes_on_the_results": {"notes": ["Both edges belong to the majority spin.", "The remaining notes are on the crystal's structure and ground state.", "The magnetic order is undecided, since the lowest states are too close to rank with confidence.", "The gap depends on the order: in r²SCAN+U and on the same k-points, another state, with opposed spins and no net moment, has a gap that is 0.07 eV wider."]}, "run_times": {"this_property": ["HSE06 single point (10 atoms, 4×4×4 k-mesh, spin-polarised): 15 s on 16 vCPUs (AMD EPYC)."]}}